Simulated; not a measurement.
{"formula": "K2AgIn3Se6", "space_group": "C2/c", "property": "the band gap in LAK, TASK, mTASK or HLE17, semilocal stand-ins for a hybrid", "method": {"name": "a meta-GGA made for gaps, starting from the crystal as relaxed in r²SCAN+rVV10", "program": "VASP 6.6.1", "settings": {"functional": "HLE17"}, "run_in": "HLE17", "in_general": "Each meta-GGA is self-consistent on the ground state's structure and magnetic order, without spin–orbit coupling. Against measured gaps, our mean signed errors for s–p semiconductors and for insulators over 4.5 eV were: TASK +0.1 and −0.5 eV, mTASK +0.4 and +0.5, LAK −0.2 and −2.4, HLE17 −0.3 and −1.7, and r²SCAN −0.6 and −2.5. All were low for oxides with empty d shells, and TASK averaged −0.7 in oxides and fluorides. VASP gives the levels, and our own scripts find the band edges. Any check in GPAW calls Libxc through a wrapper of our own for LAK and HLE17, and makes some of its PAW files afresh.", "caveats": ["HLE17's authors scaled its exchange and correlation empirically, partly to match semiconductors' measured band gaps, and this crystal may have been among those used."]}, "values": {"band_gap_in_HLE17_in_eV": 1.79, "excess_of_the_least_direct_gap_over_the_band_gap_in_HLE17_in_eV": 0}, "structure": {"cell": {"a": 11.674, "b": 11.668, "c": 21.268, "beta": 98.1}, "sites": [["K", "8f", 0.07, 0.1775, 0.0837], ["K", "8f", 0.1545, 0.4504, 0.4163], ["Ag", "4e", 0, 0.0628, 0.25], ["Ag", "4e", 0, 0.5667, 0.25], ["In", "8f", 0.0355, 0.1845, 0.8901], ["In", "8f", 0.2132, 0.4364, 0.6107], ["In", "8f", 0.247, 0.186, 0.75], ["Se", "8f", 0.046, 0.3345, 0.5375], ["Se", "8f", 0.0995, 0.4258, 0.1743], ["Se", "8f", 0.118, 0.0531, 0.6736], ["Se", "8f", 0.1396, 0.2018, 0.3262], ["Se", "8f", 0.1565, 0.0363, 0.9628], ["Se", "8f", 0.1563, 0.317, 0.8267]], "relaxed_in": "r²SCAN+rVV10", "starting_structure": "a calculated one from the Materials Project"}, "notes_on_the_results": {"notes": ["Band gap in HLE17, by VASP, on the structure that r²SCAN+rVV10 gave: 1.79 eV, direct, at Γ.", "Band gap in r²SCAN+rVV10 itself, by our DFT code in the ground state: 1.58 eV, direct, at Γ."]}, "run_times": {"this_calculation": ["VASP, HLE17 ground state and band-edge search (48 atoms, 9 k-points): 2.8 h on 16 vCPUs (AMD EPYC)."]}}